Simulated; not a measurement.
{"material": "amorphous Ge₀.₉Hf₀.₁O₂ on GaN", "family": "amorphous insulators on GaN and silicon carbide", "design": {"channel": "GaN", "host": "Ge", "guest": "Hf", "share": 0.1, "nitrogen": 0}, "what": "one cell of amorphous Ge₀.₉Hf₀.₁O₂", "formula": "Hf4Ge34O76", "method": "Quenched from the melt with the learned potential PET-MAD, which also gave the vibrations, and relaxed with its cell in r²SCAN (our DFT code). The gap with vibrations is from one snapshot, so its difference from the gap at rest is noisy. A gap is at Γ. It passes over one filled level for every 20 anions, and up to as many empty ones that are spread over fewer than ten atoms. The optical permittivity is from r²SCAN in VASP.", "check_against_measurements": {"summary": "Barriers for holes were compared with 18 photoemission values from three groups, mostly of simple oxides on GaN. A change of insulator within one group's values was 0.63 eV off, against 1.03 eV for predicting no change, but among the metal oxides alone it was hardly better than predicting no change. Barriers for electrons failed the same check (1.6 eV off, no better than no change), and oxynitrides, the interface's own dipole and the other properties are unchecked.", "properties": {"barrier for holes": {"bar": "missed, with an error in a change of 0.63 eV, where 0.5 was allowed and predicting no change gives 1.03", "least_change_taken_as_resolved": "0.65 eV"}}, "failed": {"barrier for electrons": "an error in a change of 1.63 eV, against a bar of 0.50 and 1.60 for predicting no change"}}, "known_limit": "Against 12 measured cases on GaN and SiC, ten of this method's conduction edges were within about 0.8 eV, as often high as low. MgO's was about 3 eV too low, and that of an oxide of Al and Ti 1.5 eV too high. So a change in the barrier for electrons between insulators was no better than predicting none.", "caveats": ["By our own rule, a cell is partly crystallised if its cations' strongest Bragg peak is over half a perfect crystal's. Glassy ones have 0.15 to 0.4 of it, and some lie between.", "The hybrid's gaps of these glasses can miss those of real films by about 2 eV either way. Silica's is 9.9 eV against a measured 8.9 (Afanas'ev and Stesmans, 2000), and MgO's barriers on GaN are 2.3 eV for holes and 0.1 for electrons, against a measured 1.2 and 2.8 (Supardan and colleagues, 2019)."], "quench_ps": 13.8, "partly_crystallised": false, "density_g_cm3": 3.545, "optical_permittivity_zz": 2.379, "gap_ev": {"r2scan": 3.234, "hse06": 4.293, "dielectric_dependent_pbe0": 6.798, "dielectric_dependent_pbe0_with_vibrations": 6.688}, "cations": {"Ge": {"anions_around": 4.059, "median_bond_angstrom": 1.751}, "Hf": {"anions_around": 5.25, "median_bond_angstrom": 2.002}}, "largest_force_left_ev_angstrom": 0.062, "structure_from_learned_potential": {"lattice_angstrom": [[12.73, 0.0, 0.0], [0.0, 12.73, 0.0], [0.0, 0.0, 12.73]], "sites_fractional": [["O", 0.6342, 0.3209, 0.2915], ["O", 0.7824, 0.274, 0.932], ["O", 0.4322, 0.2561, 0.9467], ["Ge", 0.2504, 0.7725, 0.9208], ["O", 0.6507, 0.857, 0.8572], ["Hf", 0.5199, 0.8072, 0.1569], ["Ge", 0.2759, 0.5277, 0.0222], ["O", 0.8372, 0.9694, 0.2213], ["O", 0.4595, 0.9764, 0.6158], ["O", 0.2563, 0.7462, 0.7871], ["O", 0.8558, 0.108, 0.0467], ["O", 0.0727, 0.2873, 0.2769], ["O", 0.0745, 0.0634, 0.9413], ["O", 0.2856, 0.4972, 0.1538], ["O", 0.9881, 0.4934, 0.2464], ["Ge", 0.4671, 0.7727, 0.494], ["Ge", 0.7368, 0.3998, 0.2581], ["Hf", 0.8759, 0.3885, 0.9763], ["O", 0.4693, 0.7938, 0.7706], ["Ge", 0.7491, 0.1496, 0.9688], ["O", 0.1638, 0.2714, 0.8782], ["Ge", 0.4729, 0.6251, 0.2971], ["Ge", 0.9402, 0.5924, 0.1685], ["Ge", 0.167, 0.1646, 0.9626], ["O", 0.2701, 0.664, 0.0023], ["O", 0.1272, 0.8314, 0.9386], ["O", 0.9911, 0.9125, 0.0815], ["O", 0.8504, 0.329, 0.2912], ["Ge", 0.2125, 0.1305, 0.4406], ["O", 0.1563, 0.4726, 0.9843], ["O", 0.6663, 0.9168, 0.6687], ["O", 0.7605, 0.4955, 0.9217], ["Ge", 0.9379, 0.0116, 0.3083], ["O", 0.4878, 0.0577, 0.8309], ["O", 0.3684, 0.7572, 0.5877], ["O", 0.1712, 0.2026, 0.0945], ["Ge", 0.6208, 0.5135, 0.9073], ["O", 0.4559, 0.8879, 0.4211], ["Ge", 0.8711, 0.9785, 0.0889], ["O", 0.3846, 0.4772, 0.9534], ["O", 0.2921, 0.0286, 0.4847], ["Ge", 0.9417, 0.7634, 0.3378], ["O", 0.6116, 0.5527, 0.041], ["O", 0.9771, 0.7, 0.4584], ["O", 0.6288, 0.144, 0.035], ["Ge", 0.9674, 0.356, 0.2253], ["Ge", 0.3354, 0.9507, 0.0668], ["Ge", 0.5623, 0.0618, 0.1232], ["Ge", 0.371, 0.7137, 0.7178], ["O", 0.368, 0.3594, 0.7576], ["O", 0.8835, 0.0796, 0.412], ["O", 0.9941, 0.7065, 0.2241], ["Ge", 0.7661, 0.9354, 0.8711], ["O", 0.5637, 0.4041, 0.8535], ["Ge", 0.1194, 0.4027, 0.8712], ["Ge", 0.6296, 0.7353, 0.9265], ["O", 0.3414, 0.8722, 0.9538], ["O", 0.7481, 0.7025, 0.9877], ["O", 0.7959, 0.9056, 0.0005], ["O", 0.2353, 0.251, 0.5018], ["O", 0.3992, 0.2983, 0.2299], ["O", 0.7672, 0.441, 0.126], ["O", 0.4115, 0.7018, 0.2074], ["O", 0.9604, 0.3314, 0.0915], ["Ge", 0.7546, 0.5747, 0.0499], ["Ge", 0.4133, 0.1248, 0.9197], ["O", 0.8654, 0.9063, 0.7814], ["O", 0.9886, 0.8892, 0.3534], ["O", 0.8293, 0.8837, 0.5443], ["O", 0.4397, 0.3301, 0.448], ["O", 0.9391, 0.0707, 0.6317], ["Hf", 0.5062, 0.2419, 0.3334], ["O", 0.9988, 0.8355, 0.6371], ["Ge", 0.3529, 0.4238, 0.2489], ["O", 0.2853, 0.455, 0.5688], ["Ge", 0.9115, 0.9441, 0.6577], ["O", 0.6033, 0.6939, 0.2662], ["O", 0.2291, 0.1374, 0.3021], ["Hf", 0.5269, 0.9342, 0.7433], ["O", 0.4339, 0.0553, 0.0432], ["O", 0.0849, 0.0868, 0.4636], ["O", 0.6042, 0.7578, 0.5259], ["O", 0.4928, 0.1192, 0.4382], ["O", 0.9844, 0.4001, 0.8689], ["Ge", 0.708, 0.8144, 0.592], ["O", 0.529, 0.763, 0.013], ["O", 0.599, 0.6316, 0.8382], ["Ge", 0.1006, 0.9455, 0.0096], ["O", 0.2795, 0.0956, 0.9167], ["Ge", 0.9123, 0.7598, 0.5615], ["O", 0.2669, 0.4301, 0.3563], ["O", 0.611, 0.9364, 0.137], ["O", 0.7329, 0.0674, 0.8574], ["O", 0.3995, 0.9024, 0.1729], ["O", 0.1757, 0.4682, 0.7642], ["Ge", 0.4315, 0.3737, 0.8771], ["Ge", 0.1249, 0.1725, 0.2212], ["Ge", 0.4285, 0.0119, 0.4854], ["Ge", 0.2989, 0.4661, 0.7021], ["O", 0.7263, 0.5172, 0.3398], ["Ge", 0.965, 0.1441, 0.5084], ["O", 0.9097, 0.5594, 0.0389], ["O", 0.8, 0.6388, 0.1774], ["O", 0.4732, 0.493, 0.275], ["O", 0.8025, 0.7453, 0.3574], ["O", 0.3788, 0.5769, 0.7288], ["O", 0.7965, 0.7054, 0.6171], ["O", 0.5279, 0.1218, 0.2342], ["Ge", 0.3103, 0.3626, 0.4697], ["O", 0.4513, 0.654, 0.4275], ["O", 0.0239, 0.0775, 0.2218], ["Ge", 0.7289, 0.646, 0.2977], ["O", 0.2048, 0.977, 0.097], ["O", 0.9506, 0.2716, 0.5292]]}, "structure_after_r2scan": {"lattice_angstrom": [[12.849, -0.138, 0.367], [-0.138, 12.588, 0.276], [0.367, 0.276, 12.758]], "sites_fractional": [["O", 0.6365, 0.3101, 0.2801], ["O", 0.7881, 0.2871, 0.9301], ["O", 0.443, 0.26, 0.9452], ["Ge", 0.2494, 0.772, 0.9249], ["O", 0.6374, 0.8744, 0.875], ["Hf", 0.506, 0.8076, 0.1711], ["Ge", 0.2801, 0.5258, 0.0227], ["O", 0.8324, 0.9804, 0.2247], ["O", 0.4588, 0.9709, 0.6114], ["O", 0.2541, 0.7372, 0.7944], ["O", 0.8591, 0.1177, 0.0433], ["O", 0.0732, 0.2935, 0.266], ["O", 0.0811, 0.0642, 0.942], ["O", 0.2885, 0.4925, 0.1539], ["O", 0.9863, 0.4988, 0.2335], ["Ge", 0.4726, 0.7643, 0.4988], ["Ge", 0.7387, 0.3966, 0.2539], ["Hf", 0.8783, 0.4025, 0.974], ["O", 0.464, 0.7939, 0.7736], ["Ge", 0.7575, 0.1574, 0.9641], ["O", 0.1619, 0.2756, 0.8753], ["Ge", 0.4709, 0.6175, 0.3156], ["Ge", 0.9361, 0.6021, 0.1616], ["Ge", 0.1721, 0.1671, 0.961], ["O", 0.2726, 0.6646, 0.0106], ["O", 0.1268, 0.8275, 0.949], ["O", 0.9836, 0.9143, 0.084], ["O", 0.8505, 0.3286, 0.287], ["Ge", 0.2123, 0.1192, 0.4385], ["O", 0.1636, 0.4698, 0.9858], ["O", 0.6626, 0.9086, 0.673], ["O", 0.7665, 0.5116, 0.9174], ["Ge", 0.933, 0.0143, 0.3083], ["O", 0.4912, 0.0684, 0.8176], ["O", 0.3672, 0.7605, 0.591], ["O", 0.1791, 0.2049, 0.0903], ["Ge", 0.628, 0.5231, 0.9073], ["O", 0.4643, 0.879, 0.4179], ["Ge", 0.8684, 0.9861, 0.0903], ["O", 0.39, 0.4833, 0.9487], ["O", 0.2964, 0.0174, 0.4725], ["Ge", 0.933, 0.7607, 0.3387], ["O", 0.6137, 0.5495, 0.0428], ["O", 0.9674, 0.6946, 0.458], ["O", 0.6332, 0.1438, 0.0282], ["Ge", 0.9687, 0.3598, 0.2168], ["Ge", 0.3321, 0.9496, 0.061], ["Ge", 0.5568, 0.0612, 0.1157], ["Ge", 0.3701, 0.7132, 0.7212], ["O", 0.3784, 0.3598, 0.7605], ["O", 0.8876, 0.0826, 0.4142], ["O", 0.9875, 0.7121, 0.2219], ["Ge", 0.7615, 0.9414, 0.8774], ["O", 0.5725, 0.4178, 0.8479], ["Ge", 0.1253, 0.4091, 0.8723], ["Ge", 0.6203, 0.7442, 0.9393], ["O", 0.3398, 0.8754, 0.9476], ["O", 0.7395, 0.7158, 0.9929], ["O", 0.7917, 0.9161, 0.0068], ["O", 0.2366, 0.2351, 0.5052], ["O", 0.3999, 0.2973, 0.2249], ["O", 0.7705, 0.445, 0.1212], ["O", 0.4004, 0.7058, 0.247], ["O", 0.9611, 0.3394, 0.0839], ["Ge", 0.7546, 0.583, 0.0476], ["Ge", 0.4193, 0.1308, 0.9117], ["O", 0.8507, 0.8944, 0.7834], ["O", 0.978, 0.8885, 0.3509], ["O", 0.8286, 0.8754, 0.5475], ["O", 0.4379, 0.3189, 0.4401], ["O", 0.9343, 0.0638, 0.6317], ["Hf", 0.5043, 0.2354, 0.3237], ["O", 0.9903, 0.8234, 0.6406], ["Ge", 0.3535, 0.4207, 0.2488], ["O", 0.2958, 0.4429, 0.5695], ["Ge", 0.9064, 0.9342, 0.659], ["O", 0.5984, 0.6897, 0.2711], ["O", 0.2264, 0.1418, 0.2999], ["Hf", 0.5229, 0.9368, 0.7403], ["O", 0.4368, 0.0514, 0.0321], ["O", 0.0866, 0.0707, 0.468], ["O", 0.6048, 0.7539, 0.5329], ["O", 0.5024, 0.1097, 0.4302], ["O", 0.9928, 0.4182, 0.8673], ["Ge", 0.7055, 0.806, 0.5992], ["O", 0.5174, 0.7565, 0.031], ["O", 0.6009, 0.6468, 0.8456], ["Ge", 0.0995, 0.9441, 0.014], ["O", 0.2859, 0.1033, 0.9128], ["Ge", 0.9068, 0.7492, 0.5666], ["O", 0.2679, 0.4236, 0.3605], ["O", 0.6013, 0.9355, 0.1409], ["O", 0.7493, 0.0778, 0.8538], ["O", 0.3844, 0.8974, 0.17], ["O", 0.1884, 0.4758, 0.7633], ["Ge", 0.4412, 0.3814, 0.8747], ["Ge", 0.1268, 0.1763, 0.2192], ["Ge", 0.4309, 0.0023, 0.48], ["Ge", 0.3107, 0.4636, 0.6992], ["O", 0.717, 0.5087, 0.336], ["Ge", 0.9711, 0.1419, 0.5076], ["O", 0.909, 0.5764, 0.0322], ["O", 0.796, 0.6421, 0.1756], ["O", 0.4722, 0.4907, 0.2744], ["O", 0.7948, 0.737, 0.3594], ["O", 0.3894, 0.5764, 0.7203], ["O", 0.7877, 0.6945, 0.6257], ["O", 0.5087, 0.1189, 0.222], ["Ge", 0.3108, 0.351, 0.4709], ["O", 0.4637, 0.6369, 0.4488], ["O", 0.0259, 0.0798, 0.2193], ["Ge", 0.7221, 0.6421, 0.2977], ["O", 0.2022, 0.9754, 0.0953], ["O", 0.9703, 0.2703, 0.5232]]}, "run_times": ["r²SCAN and HSE06 on the channel's crystal in our DFT code (4 atoms): 11 s on 16 vCPUs (Intel Xeon).", "melt, quench and vibrations of the glass with PET-MAD, 6 runs (114 atoms): 2,131 to 3,121 s each on 4 vCPUs (AMD EPYC).", "r²SCAN relaxation of the glass in our DFT code, 6 runs (114 atoms): 159 to 600 s each on 16 vCPUs (AMD EPYC, Intel Xeon).", "levels of the glass in our DFT code, once with HSE06 and twice with dielectric-dependent PBE0, 6 runs (114 atoms): 840 to 1,752 s each on 16 vCPUs (Intel Xeon).", "melt and quench of the insulator on the channel with PET-MAD, 10 runs (297 atoms): 1,336 to 2,138 s each on 16 vCPUs (AMD EPYC).", "r²SCAN relaxation of the stack in our DFT code, 10 runs (387 atoms): 383 to 816 s each on 16 vCPUs (AMD EPYC, Intel Xeon)."]}